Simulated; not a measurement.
{"formula": "Pd2CrTe6", "space_group": "C2/m", "property": "orbital make-up of the electronic states", "method": {"name": "r²SCAN+rVV10, with Löwdin's projections of the states", "program": "our DFT code", "known_error": "In our tests on 61 crystals, our DFT code and VASP agreed within 0.05 eV on a centre and 1 point on a share nine times in ten, but another choice of orbitals often changes a share by 10 to 60% of itself, and typically moves a centre by 0.1 eV, or by 0.3 for an early metal's d and 0.7 for a metal's p."}, "notes": ["Our DFT code projects the states on free atoms' orbitals, made orthogonal by Löwdin's method, and our own script averages over energy, so counts and shares are approximate.", "A shell's centre is the mean energy of the middle 80% of its filled states, over all its element's atoms, and its marks are the means around their 10% and 90% points. Its count includes its share of the bonds, so a formally empty shell has one too.", "Energies are from the Fermi level, and states are counted down to −12 eV, or −17 for Cr 3d, Te 5s and Te 5p. A shell may have gaps between its marks, so its centre is a mean and needn't be a level. Weight in a distant band can pull a mark far out, and the centre too.", "Densities of states are of both spins, and are converged to about 5%, except beside narrow peaks and in dips. Those at the Fermi level are averaged over about 0.1 eV, so beside a steep edge they take in its tail.", "The rest of the states lies in shells that aren't named, such as most elements' outer s, or in no orbital, as between the atoms. Most metals' empty p shells aren't projected on, so their neighbours' counts and shares take in part of that weight.", "These states are calculated without spin–orbit coupling, which would split Te 5p.", "The remaining notes are on the crystal's structure and ground state.", "r²SCAN+rVV10 can give a metal moments that are too large, or that the real one lacks, and can choose the wrong order."], "caution": "The crystal's structure or ground state is in some doubt; see the notes after the results.", "structure": {"cell": {"a": 12.149, "b": 3.981, "c": 12.393, "beta": 126.29}, "sites": [["Pd", "4i", 0.3336, 0, 0.6688], ["Cr", "2a", 0, 0, 0], ["Te", "4i", 0.0965, 0, 0.4241], ["Te", "4i", 0.2445, 0, 0.2435], ["Te", "4i", 0.4212, 0, 0.09]], "relaxed_in": "r²SCAN+rVV10", "starting_structure": "a calculated one from the Alexandria database"}, "values": {"filled_shells": {"Pd 4d": {"electrons_per_atom": 9.1, "centre_eV": -4.01, "lower_mark_eV": -5.3, "upper_mark_eV": -2.3}, "Cr 3d": {"electrons_per_atom": 4.9, "centre_eV": -2.06, "lower_mark_eV": -4.3, "upper_mark_eV": -1.0}, "Te 5s": {"electrons_per_atom": 1.9, "centre_eV": -11.38, "lower_mark_eV": -12.4, "upper_mark_eV": -7.4}, "Te 5p": {"electrons_per_atom": 4.2, "centre_eV": -2.9, "lower_mark_eV": -5.3, "upper_mark_eV": -0.8}}, "states_at_the_fermi_level_per_eV_per_atom": 0.32, "mean_states_per_eV_per_atom_in_ranges_from_the_fermi_level": {"−1.5 to 0 eV": 0.66, "−0.3 to 0 eV": 0.34, "0 to 0.3 eV": 0.31, "0 to 1.5 eV": 0.57}, "shares_at_the_fermi_level_percent": {"Te 5p": 85, "Pd 4d": 6, "Cr 3d": 5, "Te 5s": 1, "the rest": 3}, "states_at_the_fermi_level_per_eV_per_atom_of_its_element": {"Pd 4d": 0.087, "Cr 3d": 0.14, "Te 5s": 0.005, "Te 5p": 0.41}}, "ground_state": {"method": "r²SCAN+rVV10", "program": "our DFT code", "energy_above_hull_meV_per_atom": 48, "magnetic_order": "ferromagnetic", "kind_of_order_is_decided_in_this_method": false}, "notes_on_the_results": {"notes": ["Within 1.5 eV of the Fermi level the density of states, per eV and atom and averaged over about 0.1 eV, is highest (1.12) at −1.45 eV. Within 1.5 eV of the Fermi level it is lowest (0.31) at +0.15 eV.", "The remaining notes are on the crystal's structure and ground state.", "The magnetic order is undecided, since an opposed order that is relaxed from the starting structure is too close to parallel spins to rank.", "A state with opposed spins, in a cell of another shape, lies about as low, and the real crystal may be in it.", "Spin–orbit coupling takes the ground state's density of states at the Fermi level from 0.32 to 0.26 per eV per atom."]}, "run_times": {"this_property": ["Our DFT code, r²SCAN+rVV10 single point with density of states (9 atoms, 10×10×10 k-mesh, 18×18×18 k-mesh for the density of states, spin-polarised): 6.0 min on 16 vCPUs (AMD EPYC)."]}}